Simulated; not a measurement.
{"formula": "UOs2Si2", "space_group": "I4/mmm", "property": "plasma frequency and Fermi velocity", "method": {"name": "r²SCAN", "program": "The DFT code and BoltzTraP2 26.3.1", "known_error": "In our tests on 28 metals, its plasma frequencies missed the measured ones by 13% in the median and were mostly too high, most of all in the magnets Fe and FeSn, at 1.7 and 2.6 times the measured."}, "notes": ["BoltzTraP2 interpolated the bands from 538 irreducible k-points. The sums over the Fermi surface are at 300 K, without spin–orbit coupling, averaged over magnetic domains. The plasma frequency is Drude's, unscreened. All electrons are taken to have one mean free path λ, which isn't calculated. Correlations that make electrons heavier are left out.", "In reality an actinide's 5f bands are much changed by spin–orbit coupling and by correlation, which are left out, so these figures are only a rough guide wherever those bands reach the Fermi level.", "These are the figures of the magnetic order that is given, and can change much with that order.", "The remaining notes are on the crystal's structure and ground state.", "A partly filled 5f shell has several states in r²SCAN, and a calculation can end in one that is up to 0.1 eV per atom above the lowest, with another gap and another ranking of the magnetic orders. In our tests, r²SCAN's volumes for metals with moments on uranium ran from 4% too small to 7% too large.", "DFT can miss strong correlation in the 5f bands of uranium, so the real states at the Fermi level may be quite different.", "r²SCAN can give a metal moments that are too large, or that the real one lacks, and can choose the wrong order."], "caution": "The crystal's structure or ground state is in some doubt; see the notes after the results.", "structure": {"cell": {"a": 4.176, "c": 9.56}, "sites": [["U", "2a", 0, 0, 0], ["Os", "4d", 0, 0.5, 0.25], ["Si", "4e", 0, 0, 0.3721]], "relaxed_in": "r²SCAN", "starting_structure": "a calculated one from the Materials Project"}, "values": {"plasma_frequency_eV": 2.92, "rms_fermi_velocity_1e5_m_per_s": 3.03, "resistivity_times_mean_free_path_1e-16_ohm_m2": 19.2, "lowest_plasma_frequency_eV": 2.51, "highest_plasma_frequency_eV": 3.61, "resistivity_times_mean_free_path_along_best_axis_1e-16_ohm_m2": 13.3, "resistivity_times_mean_free_path_along_worst_axis_1e-16_ohm_m2": 24.8}, "ground_state": {"method": "r²SCAN", "program": "dft", "energy_above_hull_meV_per_atom": 0, "magnetic_order": "antiferromagnetic"}, "notes_on_the_results": {"notes": ["The plasma frequency is 2.51 eV in the ab plane and 3.61 along c, with a root mean square of 2.92. On their own k-mesh, these sums have 0.59 states per eV and atom at the Fermi level.", "The resistivity times λ is 24.8 × 10⁻¹⁶ Ω m² in the ab plane and 13.3 along c, with a harmonic mean of 19.2.", "The remaining notes are on the crystal's structure and ground state.", "The ground state's moments on uranium are the spins alone, without the orbital moments that spin–orbit coupling brings. The real moments on uranium, and their order, may be quite different, and in many such metals they vanish.", "In its magnetic order, a distortion strains the crystal by up to 0.2%, which is averaged out in the structure that is given."]}, "run_times": {"this_property": ["r²SCAN single point with band energies, 5 runs (10 atoms, 576 k-points, spin-polarised): from 56 s (bands at 83 k-points) to 72 s (bands at 538 k-points) on 16 vCPUs (AMD EPYC), summing to 5.3 min.", "BoltzTraP2, band interpolation and Boltzmann transport, 3 runs (10 atoms, 14 bands): from 4 s (83 irreducible k-points) to 7 s (538 irreducible k-points) on 4 vCPUs (AMD EPYC), summing to 16 s.", "Together these used 86 vCPU-minutes."]}}